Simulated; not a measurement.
{"formula": "NaPbGaF6", "space_group": "P312", "property": "Bader charges", "method": {"name": "r²SCAN, with Bader's analysis of the density", "program": "our DFT code", "known_error": "In our tests on over 100 crystals, our DFT code's and VASP's mean charges of an element differed by 0.01 e in the median, and by about 0.3 e at most, in perchlorates, where our DFT code's match a calculation with all the electrons."}, "notes": ["A Bader charge is not an oxidation state: in a salt it's usually smaller, and in an alloy it also counts how the atoms share the space.", "Our own script averages the atoms' charges, and gives any maximum of the density on a bond between two like atoms of a non-metal or metalloid to those atoms.", "The values leave out spin–orbit coupling.", "The remaining notes are on the crystal's structure and ground state.", "Without spin–orbit coupling, the gap in r²SCAN of a halide of Tl or Pb is typically about 10% too narrow.", "With spin–orbit coupling a gap in r²SCAN is usually too narrow, so it needn't be nearer the real one than the gap without."], "values": {"mean_charges_e": {"Na": 0.9, "Pb": 1.67, "Ga": 2.19, "F": -0.79}, "mean_basin_volumes_Å3": {"Na": 7.8, "Pb": 22.8, "Ga": 6.5, "F": 15.8}}, "structure": {"cell": {"a": 5.51, "c": 5.064}, "sites": [["Na", "1a", 0, 0, 0], ["Pb", "1d", "1/3", "2/3", 0.5], ["Ga", "1e", "2/3", "1/3", 0], ["F", "6l", 0.3801, 0.0521, 0.7871]], "relaxed_in": "r²SCAN", "starting_structure": "a calculated one from the Alexandria database"}, "ground_state": {"method": "r²SCAN", "program": "our DFT code", "energy_above_hull_meV_per_atom": 16, "magnetic_order": "none"}, "run_times": {"this_property": ["Our DFT code, r²SCAN single point with Bader charges (9 atoms, 324 k-points): 27 s on 4 vCPUs (Intel Xeon)."]}}